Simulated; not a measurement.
{"property": "how strain changes a hop's barrier", "host": "cuprite Cu2O", "formula": "Cu2O", "defect": "an interstitial In", "symbol": "In_i", "method": "Plane-wave PAW DFT, in a supercell of 120 sites with one k-point away from Γ, Gaussian smearing of 0.01 eV and no symmetry, at 0 K and without vibrations, dispersion or spin–orbit coupling. The starts are the lowest form and the highest saddle of the lowest path for long-range travel that a search with elastic bands had found in r²SCAN, without strain and with an older build. r²SCAN relaxed the atoms to 0.005 eV/Å without strain, and to 0.01 at each strain of the series. The saddle, to twice those forces, came from a minimum-mode search that tested its curvature and order once but not its ends, and was mostly followed by relaxations across that mode and our own Newton steps along it. HSE06 and PBEsol each moved the atoms again, without strain. Each method has its own lattice and elastic constants, and its cutoff's middle is 570 eV in r²SCAN, 510 eV in HSE06 and 510 eV in PBEsol. Each relaxed cell was searched for lower electronic states. A strained one starts from the unstrained structure and magnetic order, so another form may come lower under strain. Dipoles come from the stress less the perfect supercell's, averaged over the defect's own symmetry. Charged formation energies have Kumagai and Oba's correction, with r²SCAN's static permittivity and its slope in the strain. Their dipoles take the band edge's own slope, in place of the program's estimated offset. A barrier is a plain difference of energies.", "known_error": "This kind missed its check against measurements. The main methods missed five measured migration volumes, all small, by 93% of their mean size on average. Only one was in a host with a gap, germanium, where r²SCAN has the right sign but over twice the size. No saddle's anisotropy was checked. A migration volume can depend on the supercell's size, mostly in oxides and Ge. In r²SCAN a larger supercell changed 13 of 77 migration volumes by over 10% and 0.5 Å³, with a median of 19% among those. Ten of them were among the 32 in oxides, and two among the five in Ge.", "definitions": "Strain and stress are positive in tension. The conventional cell's a lies along x and its b in the plane of x and y, and tensors are listed as xx, yy, zz, yz, xz and xy. The elastic dipole is minus the formation energy's slope in the strain, with the atoms' chemical potentials fixed. The relaxation volume is that energy's slope in the pressure, where 1 Å³ is 6.24 meV/GPa. It's the crystal's change of volume at a fixed number of sites. An atom's listed neighbours are only its nearest, and may leave out bonds that are over about a tenth longer. A charged defect's values depend on where its electrons go, and have the Fermi level tied to the valence band's top unless they name the conduction band. Where a strain splits either edge, dipoles and slopes take its mean. The barrier is the saddle's energy over the lowest form's, which needn't lie beside it, and leaves out the defect's formation. The migration dipole is the saddle's less the mean over the lowest form's orientations, and a positive migration volume means that pressure raises the barrier. Under biaxial strain the crystal is a film on the named plane with a free face, and under uniaxial stress a bar along the named direction with free sides, both by linear elasticity. Slopes are for the printed orientation under each equivalent plane or direction. The series takes at each sign the one that lowers the energy most, as if the defect could turn, and does so for the form and the saddle separately, so it gives the easiest copy of this hop, which needn't be enough for long-range travel. The barrier's slopes hold only while a strain splits the lowest form's orientations by less than kT.", "notes": ["In its lowest form the added In has taken a site of Cu, and the lattice nearby has made room for the Cu that it ousted.", "Another saddle on the path lay within 0.15 eV of this one, and could become the highest under strain.", "Another form lay within 0.15 eV of the lowest, and could fall below it under strain.", "Another path's top lay within 0.15 eV of this saddle, and could come lower under strain.", "This charge needn't be the stable one at a given Fermi level."], "host_crystal": {"space_group": "Pn-3m", "a_b_c_Å": {"r²SCAN": [4.247, 4.247, 4.247], "HSE06": [4.282, 4.282, 4.282], "PBEsol": [4.224, 4.224, 4.224]}, "volume_per_atom_Å3": {"r²SCAN": 12.77, "HSE06": 13.08, "PBEsol": 12.56}, "bulk_modulus_GPa": {"r²SCAN": 128, "HSE06": 114, "PBEsol": 132}, "elastic_constants_in_r²SCAN_GPa": {"C11": 140, "C12": 122, "C44": 6}, "band_gap_eV": {"r²SCAN": 0.79, "HSE06": 1.97, "PBEsol": 0.56}, "gap_under_pressure_meV_per_GPa": {"r²SCAN": 18.2, "HSE06": 23.9, "PBEsol": 18.3}}, "lowest_form": {"charge": 1, "net_spin_μB": 0, "structure_in_r²SCAN": {"point_group_within_0.1_Å": "1", "in_words": "One In has 1 O at 2.21 Å, 1 Cu at 2.55 Å, 2 Cu at 2.75 to 2.76 Å and 1 Cu at 2.95 Å, and lies 0.55 Å from a site of Cu, which in the perfect crystal has 2 neighbours at a mean 1.84 Å. One O has 4 Cu at 1.83 to 1.96 Å, and lies 0.71 Å from a site of O, which in the perfect crystal has 4 neighbours at a mean 1.84 Å. One Cu lies between the sites, with 2 O at 1.96 to 2.02 Å, 5 Cu at 2.45 to 2.48 Å and 1 In at 2.55 Å. The host's other largest moves are Cu by 0.52 Å, Cu by 0.50 Å, O by 0.45 Å and Cu by 0.31 Å.", "nearest_atoms_Å": ["O -0.54 -0.90 0.86", "Cu -1.01 0.44 -0.48", "In 1.54 0.45 -0.38", "Cu 0.83 -1.75 1.73", "Cu -1.36 -1.99 -0.36", "Cu -1.37 0.31 1.97", "O -2.18 1.62 -1.63", "O 2.23 1.88 -1.93", "Cu -1.17 2.88 -0.64", "Cu -1.18 0.66 -2.92", "Cu -3.46 0.62 -0.65", "Cu 3.30 0.50 1.74", "Cu 3.27 -1.70 -0.51", "Cu 3.25 2.83 -0.73", "Cu 3.26 0.71 -2.89"]}, "Bader_charges_and_volumes_in_r²SCAN": "In +0.66 e and 20.7 Å³; O -1.14 e and 10.1 Å³; Cu +0.33 e and 13.1 Å³; the perfect host's Cu +0.57 e and 13.9 Å³; the perfect host's O -1.15 e and 10.5 Å³", "elastic_dipole_eV": {"r²SCAN": [17.9, 17.7, 17.6, -1.4, -0.5, 0.6], "HSE06": [18.5, 18.2, 18.2, -1.4, -1.6, 1.6], "PBEsol": [16.3, 16.2, 16.2, -1.4, 0.2, 0.3]}, "relaxation_volume_Å3": {"r²SCAN": 22.2, "HSE06": 25.8, "PBEsol": 19.8}, "relaxation_volume_with_the_Fermi_level_at_the_conduction_band_Å3": {"r²SCAN": 25.1, "HSE06": 29.6, "PBEsol": 22.7}}, "saddle": {"charge": 1, "net_spin_μB": 0, "structure_in_r²SCAN": {"point_group_within_0.1_Å": "1", "in_words": "One In lies between the sites, with 1 O at 2.36 Å, 2 Cu at 2.49 to 2.53 Å, 3 O at 2.59 to 2.72 Å and 4 Cu at 2.75 to 2.82 Å. One Cu lies between the sites, with 2 O at 1.98 to 1.99 Å, 1 Cu at 2.42 Å, 1 In at 2.53 Å and 4 Cu at 2.65 to 2.82 Å. One Cu lies between the sites, with 1 O at 2.04 Å, 1 Cu at 2.32 Å, 1 O at 2.42 Å, 1 In at 2.49 Å, 3 Cu at 2.55 to 2.64 Å and 1 Cu at 2.79 Å. A site of Cu, which in the perfect crystal has 2 neighbours at a mean 1.84 Å, is empty, with 2 O at 1.85 to 1.95 Å from its middle. A site of Cu, which in the perfect crystal has 2 neighbours at a mean 1.84 Å, is empty, with 1 O at 1.88 Å and 1 O at 2.10 Å from its middle. The host's other largest moves are Cu by 0.44 Å, O by 0.34 Å, Cu by 0.31 Å and O by 0.30 Å.", "nearest_atoms_Å": ["Cu 1.68 -1.79 -0.10", "Cu -1.67 1.95 0.12", "In -0.07 0.04 -0.01", "O 0.14 -2.38 1.01", "O -2.17 -0.11 -1.06", "O 2.38 -0.28 -1.16", "O -0.01 2.30 1.26", "Cu -3.49 3.37 0.00", "Cu 3.41 -3.48 -0.10", "Cu -1.06 3.15 -2.05", "Cu -3.20 1.03 2.04", "Cu -1.10 3.34 2.29", "Cu 1.15 -3.40 -2.13", "Cu 3.24 -1.19 2.02", "Cu 1.34 0.91 -2.20", "Cu -1.01 -1.39 2.15", "Cu -3.15 1.04 -2.06", "Cu 3.40 -1.32 -2.25", "Cu 1.11 1.19 2.27", "Cu -1.24 -1.25 -2.22"]}, "Bader_charges_and_volumes_in_r²SCAN": "In +0.76 e and 18.5 Å³; Cu +0.49 e and 12.5 Å³; Cu +0.37 e and 12.8 Å³", "elastic_dipole_eV": {"r²SCAN": [11.3, 11.7, 7.5, 0.4, -0.5, -3.4], "HSE06": [12.1, 12.3, 9.4, 0.3, -0.2, -3.0], "PBEsol": [9.7, 10.3, 6.2, 0.7, -0.7, -3.5]}, "relaxation_volume_Å3": {"r²SCAN": 12.7, "HSE06": 15.8, "PBEsol": 10.6}, "relaxation_volume_with_the_Fermi_level_at_the_conduction_band_Å3": {"r²SCAN": 15.7, "HSE06": 19.7, "PBEsol": 13.5}}, "hop": {"largest_moves_between_its_ends": "In by (-1.9, 1.1, 0.0) Å, Cu by (0.2, 1.9, 0.0) Å and Cu by (0.2, 1.9, 0.0) Å", "barrier_eV": {"r²SCAN": 0.42, "HSE06": 0.62, "PBEsol": 0.26}, "migration_dipole_eV": {"r²SCAN": [-6.4, -6.0, -10.2, 0.4, -0.5, -3.4], "HSE06": [-6.2, -6.1, -8.9, 0.3, -0.2, -3.0], "PBEsol": [-6.5, -6.0, -10.0, 0.7, -0.7, -3.5]}, "migration_volume_Å3": {"r²SCAN": -9.4, "HSE06": -9.9, "PBEsol": -9.1}, "slopes_of_the_barrier": {"meV_per_%_of_biaxial_strain": {"(0 0 1)": {"r²SCAN": -53, "HSE06": -29, "PBEsol": -51}, "(0 1 0)": {"r²SCAN": 60, "HSE06": 48, "PBEsol": 61}, "(1 0 0)": {"r²SCAN": 50, "HSE06": 44, "PBEsol": 45}}, "meV_per_%_of_strain_under_uniaxial_stress": {"[1 1 0]": {"r²SCAN": 43, "HSE06": 30, "PBEsol": 53}, "[1 0 1]": {"r²SCAN": 21, "HSE06": 19, "PBEsol": 20}, "[1 0 -1], [0 1 1]": {"r²SCAN": 4, "HSE06": 12, "PBEsol": -4}, "[1 -1 0]": {"r²SCAN": -65, "HSE06": -50, "PBEsol": -68}, "[0 1 -1]": {"r²SCAN": 17, "HSE06": 18, "PBEsol": 19}}}, "classical_rates_with_an_assumed_prefactor_of_1e13_per_s": {"at_400_°C": {"log10_of_hops_per_s": {"r²SCAN": 9.8, "HSE06": 8.4, "PBEsol": 11.0}, "factor_at_1_GPa_of_pressure": {"r²SCAN": 2.8, "HSE06": 2.9, "PBEsol": 2.7}, "range_of_the_methods_in_decades": 2.7}}}, "agreement_of_the_methods": "Each of the defect's volumes and slopes has 3 methods. Of the 13 that aren't close to zero, they differ on the sign of 1 (the uniaxial slope for the barrier on [1 0 -1]), and their range is a median 23% of the largest size.", "series_in_r²SCAN": {"hydrostatic_pressure": {"volume_change_%": [-1.5, 0.0, 1.5], "pressure_GPa": [1.99, 0.0, -1.85], "lowest_form": {"mean_distance_from_In_to_its_1_nearest_O_Å": [2.213, 2.212, 2.212]}, "saddle": {"mean_distance_from_In_to_its_3_nearest_O_Å": [2.52, 2.526, 2.535]}, "barrier_eV": [0.304, 0.422, 0.532]}, "biaxial_strain_on_(0 0 1)_unless_another_is_named": {"strain_%": [-2.0, -1.0, 0.0, 1.0, 2.0], "stress_GPa": [-0.95, -0.48, 0.0, 0.48, 0.97], "volume_change_per_unit_strain": 0.25, "lowest_form": {"plane": ["(1 0 0)", "(1 0 0)", null, "(0 0 1)", "(0 0 1)"], "mean_distance_from_In_to_its_1_nearest_O_Å": [2.21, 2.21, 2.212, 2.211, 2.211]}, "saddle": {"plane": ["(0 1 0)", "(0 1 0)", null, "(0 0 1)", "(0 0 1)"], "mean_distance_from_In_to_its_3_nearest_O_Å": [2.536, 2.527, 2.526, 2.529, 2.534]}, "barrier_eV": [0.286, 0.359, 0.422, 0.372, 0.323]}, "uniaxial_stress_along_[1 1 0]_unless_another_is_named": {"strain_%": [-1.0, 0.0, 1.0], "stress_GPa": [-0.2, 0.0, 0.2], "volume_change_per_unit_strain": 0.05, "lowest_form": {"direction": ["[0 1 1]", null, "[0 1 -1]"], "mean_distance_from_In_to_its_1_nearest_O_Å": [2.212, 2.212, 2.213]}, "saddle": {"direction": ["[1 1 0]", null, "[1 -1 0]"], "mean_distance_from_In_to_its_3_nearest_O_Å": [2.529, 2.526, 2.531]}, "barrier_eV": [0.402, 0.422, 0.38]}}, "run_times": ["r²SCAN relaxation and search for lower states of the perfect supercell, in the DFT code (120 atoms): 319 s on 8 vCPUs (AMD EPYC).", "r²SCAN relaxation and search for lower states, in the DFT code (121 atoms): 362 s on 8 vCPUs (AMD EPYC).", "r²SCAN relaxations and searches for lower states under strain of the perfect supercell, in the DFT code, 8 runs (120 atoms): 534 to 1,272 s each on 8 vCPUs (AMD EPYC).", "r²SCAN relaxations and searches for lower states under strain, in the DFT code (121 atoms): 6,993 s on 8 vCPUs (Intel Xeon).", "r²SCAN saddle search and search for lower states, in the DFT code (121 atoms): 1,028 s on 8 vCPUs (AMD EPYC).", "r²SCAN saddle searches and searches for lower states under strain, in the DFT code (121 atoms): 7,575 s on 8 vCPUs (Intel Xeon).", "HSE06 relaxation and search for lower states of the perfect supercell, in the DFT code (120 atoms): 37 s on one H200.", "HSE06 relaxation and search for lower states, in the DFT code (121 atoms): 1,696 s on 16 vCPUs (AMD EPYC).", "HSE06 saddle search and search for lower states, in the DFT code (121 atoms): 1,593 s on 16 vCPUs (AMD EPYC).", "PBEsol relaxation and search for lower states of the perfect supercell, in the DFT code (120 atoms): 108 s on 8 vCPUs (AMD EPYC).", "PBEsol relaxation and search for lower states, in the DFT code (121 atoms): 162 s on 8 vCPUs (Intel Xeon).", "PBEsol saddle search and search for lower states, in the DFT code (121 atoms): 541 s on 8 vCPUs (Intel Xeon)."]}